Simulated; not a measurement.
{"material": "amorphous As₂₇In₁₅S₅₈", "nominal_atomic_percent": {"As": 27.0, "In": 15.0, "S": 58.0}, "how_its_cells_were_made": "A learned potential (a NEP) cooled 6 melts of about 100 atoms (starting temperature 1200 K) at 0.7 K/ps, under 0.3 GPa, and another, PET-MAD, annealed them. VASP, in r²SCAN+rVV10 without spin, then relaxed each glass's atoms and volume at 0 K. The melts were cooled under a load, which was chosen to bring six trial glasses near their measured densities. So fast a quench leaves more disorder than a real glass has, and the composition may really crystallise or unmix.", "cell": "Number 3 of 6. One cell's values scatter about the glass's.", "atoms_in_the_cell": {"As": 27, "In": 15, "S": 58}, "structure": {"method": "A learned potential's quench, last relaxed in r²SCAN+rVV10 by our DFT code.", "cubic_cell_side_angstrom": 13.692, "positions_angstrom": {"As": [[13.46, 12.0, 8.91], [1.26, 11.14, 13.59], [3.24, 8.04, 0.95], [12.21, 0.64, 3.31], [4.79, 2.69, 4.36], [6.01, 8.52, 12.52], [0.93, 7.44, 6.95], [8.05, 11.82, 7.21], [10.81, 3.73, 2.36], [2.04, 12.95, 3.26], [2.73, 5.41, 11.47], [3.8, 3.91, 13.24], [3.08, 9.81, 4.83], [9.58, 8.43, 12.56], [9.46, 11.52, 3.83], [12.93, 13.39, 12.1], [3.91, 12.92, 8.97], [1.68, 1.2, 4.76], [9.29, 4.97, 13.43], [7.9, 11.46, 12.96], [2.68, 4.07, 4.5], [8.56, 0.47, 1.66], [6.79, 6.04, 10.17], [0.96, 0.36, 6.98], [5.16, 13.56, 2.23], [5.41, 9.45, 7.28], [6.99, 11.42, 9.5]], "In": [[11.28, 7.96, 6.09], [8.56, 3.37, 8.13], [13.43, 3.74, 11.98], [0.23, 9.65, 2.94], [7.89, 8.64, 5.08], [10.42, 8.44, 2.4], [13.01, 7.76, 13.42], [5.19, 5.69, 2.25], [5.65, 2.53, 9.71], [11.45, 1.69, 6.76], [12.04, 5.33, 8.38], [5.6, 5.01, 6.74], [2.36, 1.37, 11.06], [12.3, 8.63, 9.47], [10.22, 1.63, 10.49]], "S": [[6.29, 4.44, 4.17], [7.1, 13.61, 3.38], [13.16, 0.37, 9.95], [8.07, 3.05, 10.6], [5.98, 13.43, 9.82], [9.66, 6.97, 4.43], [4.48, 2.08, 2.21], [8.83, 7.07, 0.63], [4.83, 4.99, 9.67], [11.46, 4.75, 0.4], [8.74, 11.76, 10.82], [5.57, 7.96, 5.55], [0.88, 5.61, 13.12], [12.82, 7.47, 2.18], [10.8, 0.23, 12.42], [9.64, 0.87, 8.26], [6.41, 2.61, 7.22], [13.64, 2.31, 3.93], [10.4, 1.14, 4.55], [10.05, 12.42, 1.84], [5.79, 10.81, 12.5], [1.68, 3.76, 10.28], [3.44, 1.42, 8.64], [7.53, 6.02, 8.0], [11.58, 1.82, 1.48], [2.61, 10.18, 1.57], [6.07, 11.4, 6.23], [0.04, 2.34, 7.44], [5.71, 5.06, 13.56], [13.11, 6.05, 5.99], [6.09, 8.2, 10.23], [10.5, 4.09, 6.79], [8.63, 3.83, 1.57], [11.74, 10.99, 9.9], [10.84, 9.71, 0.15], [3.18, 9.81, 7.11], [1.69, 8.09, 4.45], [2.79, 5.3, 2.65], [10.46, 7.31, 8.4], [11.27, 7.15, 11.7], [3.77, 8.37, 12.45], [13.26, 11.46, 1.31], [2.71, 12.6, 10.84], [8.12, 9.9, 2.93], [11.51, 3.84, 10.47], [4.13, 12.87, 4.13], [13.28, 9.3, 7.0], [0.27, 6.75, 9.38], [12.69, 12.82, 6.84], [11.36, 10.19, 4.09], [7.39, 13.63, 13.45], [5.22, 8.19, 1.98], [8.9, 9.71, 7.1], [0.74, 9.4, 12.27], [1.29, 11.35, 4.73], [3.19, 5.14, 6.41], [0.51, 1.5, 12.94], [4.58, 2.09, 12.12]]}}, "density": {"method": "The volume that VASP's r²SCAN+rVV10 gave after the learned potential's quench.", "known_error": "It was about 4% under the measured density in 32 chalcogenide glasses and films.", "g_per_cm3": 3.63}, "thermal_conductivity": {"method": "Calculated by the harmonic theory of Allen and Feldman, in r²SCAN+rVV10 without spin, by our plane-wave PAW DFT code. That relaxed the cell's atoms again at its volume, to 0.003 eV/Å, and found its force constants by perturbation theory, at 300 eV and Γ. They were interpolated to 4×4×4 wavevectors, with the long-ranged forces of the Born charges. A mode's diffusivity sums its couplings to the others by the heat flux, and we gave that sum's delta function a Gaussian's standard deviation of 0.59 meV, which is four spacings of the lower half of the modes. The modes have Bose–Einstein statistics, and the structure is frozen at every temperature. Anharmonicity, the long free paths of sound waves, any electrons' heat and a film's interfaces are left out.", "known_error": "It usually reads low, and it failed its check on changes. For about 35 chalcogenide glasses and films at room temperature, it gave a median of about 0.75 of the measured value, and 0.6 to 1.15 for eight in ten. Most bulk selenides read about 0.7, as did Ge₂Sb₂Te₅, the best-measured film, while one laboratory's films and two Te-rich glasses mostly read high. It followed the changes among bulk Ge–Ga–Se glasses, but among like tellurides it did worse than assuming none. Other temperatures are unchecked, and many such glasses soften or crystallise below 600 K.", "at_300_k_w_per_m_k": 0.214, "along_x_y_and_z_at_300_k_w_per_m_k": [0.228, 0.207, 0.208], "by_temperature_w_per_m_k": {"100 K": 0.171, "150 K": 0.193, "200 K": 0.204, "250 K": 0.211, "300 K": 0.214, "400 K": 0.218, "500 K": 0.22, "600 K": 0.222}}, "dielectric_response": {"method": "Perturbation theory in r²SCAN+rVV10 by our DFT code, on one shifted k-point, with the ions' part from the harmonic modes at Γ. One soft mode can dominate that part in a cell.", "known_error": "These weren't checked against measurements, and defect levels in a quenched cell's gap can inflate them. In 99 chalcogenide cells the electronic constant was a median 6% above that of a method in VASP, and the static one 9%.", "electronic_dielectric_constant": 6.54, "static_dielectric_constant": 19.8, "mean_born_charges_e": {"As": 1.86, "In": 3.06, "S": -1.66}}, "run_times": ["r²SCAN+rVV10 relaxation, perturbation theory with a field and Allen–Feldman sums in our DFT code (100 atoms): 676 s on 16 vCPUs (AMD EPYC)."]}